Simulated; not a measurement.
{"step": "CHCO* → CH* + CO*", "face": "Rh(111)", "about": "Part of a network of reactions for the thermal atomic layer deposition of Rh on itself. The slab was cut from the crystal at rev-vdW-DF2's lattice (a = 3.811 Å), and is 6.6 Å thick, with its lowest 50% of atoms held. In rev-vdW-DF2's tests of this slab with Cl, CO and an adatom, a finer k-mesh than the energies' moved an energy of adsorption by up to 0.01 eV (0.6%), a wider cell (where the site was the same) by 0.04 eV (2.1%), and more held layers by 0.06 eV (3.0%), where the percentages are of those energies' mean size. The clean slab has no moment in rev-vdW-DF2, but r²SCAN+rVV10 has a magnetic state that is 3 meV an atom lower, which isn't used.", "method": "Plane-wave PAW DFT in our DFT code. rev-vdW-DF2 made the structures and vibrations, from starts that learned potentials proposed, and r²SCAN+rVV10, optB88-vdW and RPBE are single points on those structures. optB88-vdW is close kin to rev-vdW-DF2, so their agreement shows little, and RPBE has no dispersion, so it binds large fragments too weakly. A star marks what is adsorbed. Each fragment is alone in its cell on a clean face, where a film that grows is crowded and rough. Energies are electronic, with no zero-point energy unless they say so. The slab is Rh64, with its lowest 32 atoms held, in a cell of 1.01 nm² by 22.5 Å, with a dipole correction. Its k-mesh is 2×2 shifted for structures and 3×3 shifted for energies, which are extrapolated from a Gaussian smearing of 0.2 eV. Each energy had a search for lower electronic states. rev-vdW-DF2's also tested for a magnet, and the other methods have spin only where it found one. Wavenumbers are with the slab held still, so by the reduced mass the stretch of a bond to one of its atoms is too low, by up to about half where that atom is much the lighter. Reactants and products are each at their lowest found, and apart, from runs that aren't among those timed here. Atoms count as bonded within 1.22 times the sum of their covalent radii plus 0.1 Å, and hollows of different stacking aren't told apart.", "search": "The learned potential PET-MAD began 18 scans and 40 guesses with the bonds half made, and refined the lowest, which it also tried at 24 other places. Another learned potential climbed from 32 copies of the lowest tops. DFT tried 2 of the lowest paths, and a lower one may exist. Moves between sites and conformers are taken to be faster than the step. One calculator jumped between all these structures, which is the likely cause of any warning on its trajectory's energy.", "known_errors": ["Against 15 barriers of small molecules on Ru, Rh, Ir and NiAl, derived from measurements (three are those of functionals that match molecular beams, one of them RPBE), the mean absolute error was 0.41 eV (46% of the mean size) in rev-vdW-DF2, 0.50 (55%) in r²SCAN+rVV10, 0.35 (39%) in optB88-vdW and 0.16 (18%) in RPBE. On average rev-vdW-DF2 put the 7 from the gas 0.56 eV (77%) too low, the 5 splittings on the surface 0.29 eV (31%) too low and the 3 recombinations 0.28 eV (22%) too high. In rev-vdW-DF2, 29 differences between them of over 0.2 eV (0.87 on average) were 58% off, and 86% had the right sign. So rev-vdW-DF2 missed our pass mark (0.2 eV and 25%, with differences under 50% off and 85% right in sign). RPBE met it. Trends between faces are barely tested. No measured case had a halogen, a precursor or a large ligand, or was on Mo or a silicide.", "A random 162 steps were searched again on PET-MAD alone, about three times as hard and from another seed. In rev-vdW-DF2 its top was over 0.1 eV lower (about 14% of a typical barrier) in 24, and that much higher in 11. Only 10 of the lower ones were converged saddles that lead to the products, and those were at most 0.5 eV lower.", "As a test of the program alone, VASP made r²SCAN+rVV10 single points on the same structures for 1099 steps of smaller fragments without spin. Its barriers differed from our DFT code's by a mean 0.004 eV (0.6% of their mean size), and by at most 0.03."], "outcome": "The top is a saddle that was converged on DFT's forces, with a negative curvature along its mode. DFT relaxations from its two sides gave the structures before and after it. Those could stop at 0.05 eV/Å, so either may be a shelf and no true minimum.", "top_above_the_reactants_eV": {"rev-vdW-DF2": 0.24, "r²SCAN+rVV10": 0.2, "optB88-vdW": 0.32, "RPBE": 0.31, "range": "0.12 eV, 45% of their mean size (0.12 eV without RPBE)"}, "reaction_energy_eV": {"rev-vdW-DF2": -1.19, "r²SCAN+rVV10": -1.33, "optB88-vdW": -1.13, "RPBE": -1.11, "range": "0.22 eV, 18% of their mean size (0.20 eV without RPBE)", "signs": "agree"}, "rates": {"about": "By transition-state theory, at kT/h over the highest in free energy of the top and the two sides, with no tunnelling, diffusion or count of equivalent paths. Where two fragments meet, a constant is per site, and is to be multiplied by both coverages. The adsorbate's atoms vibrate harmonically on a rigid slab, with imaginary modes and those under 50 cm⁻¹ raised to that, which understates the entropy of what is loosely bound.", "°C": [200, 300, 400], "forward": {"rev-vdW-DF2_zero_point_change_to_the_top_eV": -0.06, "rev-vdW-DF2_prefactor_over_the_top_at_300_°C_per_s": "8.6e+12", "log10_rate_constant_per_s": {"rev-vdW-DF2": [11.0, 11.4, 11.7], "r²SCAN+rVV10": [11.4, 11.8, 12.0], "optB88-vdW": [10.1, 10.6, 11.0], "RPBE": [10.2, 10.7, 11.1], "range": [1.3, 1.2, 1.0], "range_without_RPBE": [1.3, 1.2, 1.0]}}, "backward": {"rev-vdW-DF2_zero_point_change_to_the_top_eV": -0.01, "rev-vdW-DF2_prefactor_over_the_top_at_300_°C_per_s": "1.6e+13", "log10_rate_constant_per_s": {"rev-vdW-DF2": [-1.9, 0.7, 2.6], "r²SCAN+rVV10": [-3.0, -0.2, 1.8], "optB88-vdW": [-2.1, 0.6, 2.5], "RPBE": [-1.8, 0.8, 2.7], "range": [1.2, 1.0, 0.9], "range_without_RPBE": [1.1, 0.9, 0.8]}}}, "in_rev-vdW-DF2": {"apart": {"CHCO*": "C to 2 Rh; C to 1 Rh", "CH*": "C to 3 Rh", "CO*": "C to 3 Rh"}, "along_the_path": {"before": {"eV_against_the_top_on_the_structures_mesh": -0.19, "parting_C1–C3_Å": 1.44, "bonded": "C to 2 Rh; C to 1 Rh"}, "top": {"eV_against_the_top_on_the_structures_mesh": 0.0, "parting_C1–C3_Å": 1.59, "bonded": "C to 3 Rh (×2)"}, "after": {"eV_against_the_top_on_the_structures_mesh": -1.28, "parting_C1–C3_Å": 3.39, "bonded": "C to 3 Rh; C to 1 Rh"}}, "at_the_top": {"bonds_to_the_slab_Å": {"C1–Rh(s)": [2.04, 2.05, 2.1], "C3–Rh(s)": [2.08, 2.28, 2.29]}, "own_bonds_Å": {"C1–H2": 1.1, "C1–C3": 1.59, "C3–O4": 1.21}, "bader_charge_e": -0.51, "bader_charges_e": {"C1": -0.35, "H2": 0.11, "C3": 0.75, "O4": -1.03}, "work_function_eV": {"clean": 5.43, "with_it": 5.61}, "d_band_centre_of_the_bonded_atoms_when_clean_eV": -1.77, "largest_move_of_a_slab_atom_Å": 0.13, "wavenumbers_cm-1": "171i 37 167 225 351 386 504 570 757 958 1596 2968", "structure_Å": "C1 0.00 0.00 1.38; H2 0.00 0.49 2.37; C3 -0.01 -1.57 1.63; O4 -0.02 -2.09 2.73; Rh(s) -1.44 -0.68 0.10; Rh(s) -0.01 1.64 0.07; Rh(s) 1.43 -0.69 0.09; Rh(s) 0.00 -2.98 0.09"}}, "run_times": ["a search for a fragment's poses with the learned potential PET-MAD (68 atoms): 162 s on 16 vCPUs (AMD EPYC).", "a search for a step's saddles with the learned potential PET-MAD (68 atoms): 235 s on 16 vCPUs (AMD EPYC).", "rev-vdW-DF2 search for a saddle and its ends in our DFT code, with the learned potential PET-MAD choosing the steps (68 atoms): 447 s on 16 vCPUs (AMD EPYC).", "rev-vdW-DF2 relaxation of a slab in our DFT code (64 atoms): 27 s on 16 vCPUs (AMD EPYC).", "rev-vdW-DF2 single point on a slab in our DFT code, with a search for lower electronic states, 3 runs (64 to 68 atoms): 21 to 254 s each on 16 vCPUs (AMD EPYC).", "r²SCAN+rVV10 single point on a slab in our DFT code, with a search for lower electronic states, 2 runs (64 to 68 atoms): 103 to 144 s each on 16 vCPUs (AMD EPYC).", "optB88-vdW single point on a slab in our DFT code, with a search for lower electronic states, 2 runs (64 to 68 atoms): 41 to 43 s each on 16 vCPUs (AMD EPYC).", "RPBE single point on a slab in our DFT code, with a search for lower electronic states, 2 runs (64 to 68 atoms): 26 to 36 s each on 16 vCPUs (AMD EPYC).", "searches for saddles and their ends with a learned potential, and not DFT (68 atoms): 16 s on one shared H100.", "rev-vdW-DF2 force constants of an adsorbate by finite differences in our DFT code (68 atoms): 338 s on 16 vCPUs (AMD EPYC)."]}